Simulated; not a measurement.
{"property": "binding energies and charge levels of a defect pair", "host": "zinc-blende InP", "formula": "InP", "space_group": "F-43m", "defect": "C on a site of P next to an interstitial H", "symbol": "C_P–H_i", "method": "The defects' values and the gaps are calculated by DFT, and not measured. The main ones are the hybrid HSE06's, with r²SCAN's beside them where those were obtained. The program is the DFT code, a plane-wave PAW code, at 420 eV, with one mean-value k-point in each supercell. In every functional the cell is held at r²SCAN's lattice, and the host's sites and the distances between them are r²SCAN's. At each charge r²SCAN relaxed many starts in the small cell (sites, bonds made or broken, spins and random moves), and the best of those in the main cell. HSE06 then relaxed the best few at the charges that might be stable, with further starts where a carrier might settle on one atom. In the main cell the lowest states' energies add r²SCAN's change from that k-point to a 2×2×2 mesh. Charged cells have Kumagai and Oba's correction (Phys. Rev. B 89, 195205), by our own code, with the static permittivity. Band edges are the perfect crystal's in the same functional, a hybrid's from a coarse mesh plus r²SCAN's change to a fine one, and they aren't shifted to the measured gap. As a check of the size, r²SCAN's lowest structures were relaxed again in the large cell. There is no spin–orbit coupling, dispersion term or vibrational energy. Each run's spin is collinear and fixed. Open shells with no net spin were tried only on dangling bonds in a covalent crystal, or where some moments had turned over by themselves. Holes on separate anions were mostly tried only with parallel spins, so their net spin is undecided.", "known_error": "Against 60 measured levels of pairs, most of them in Si and none a deep one in an oxide, this method's HSE06 missed by 0.09 eV on average and by at most 0.42, so close levels or spins may be in the wrong order, and 14 of the 60 came out metastable or at or beyond a band's edge. Against 18 measured binding energies HSE06 missed by 0.21 eV on average and by at most 0.74, nearly always binding too strongly. Other functionals' values weren't checked against measurements. Levels in wide-gap oxides and nitrides are probably less sure, since they move with the share of exact exchange. The large cell moved about 95% of r²SCAN's levels and bindings by 0.09 eV or less, though it tends to move a layered host's further. Searching 61 defects again, with three times the random moves, found a lower state in HSE06 for 5 of them, by 0.2 to 0.5 eV, and at 7 of 183 stable charges.", "definitions": "The two parts are nearest neighbours of their kinds of site, and an interstitial lies beside its partner or on an atom beside it. A binding energy is the separate parts' energy less the pair's, so it's positive where they attract. At a fixed charge the parts share it in the cheapest way that their counted states allow, which may leave a hole (h⁺) or an electron (e⁻) to the crystal. At a given Fermi level each has its own stable charge, and electrons come and go at that level. A neutral defect is the lowest of its neutral state and its charged ones with their carriers given to the crystal, at the band's edge or self-trapped. Each charge has the lowest sites, shape and spin that were found for it, so a level may join states on unlike sites. Levels are thermodynamic. Stable charges, structures and unlabelled values are HSE06's. A level at or just beyond an edge is of a localised state, and may lie inside the real gap, above all where HSE06's is too narrow. Another functional's values are for the same charges, from its own valence band, and may lie outside its own gap. They're left out where no such state was obtained in it, or its lowest isn't counted. A state isn't counted if a carrier has over 30% of its weight spread on the far half of the atoms, so shallow, hydrogen-like levels are missing, and such a donor or acceptor shows as charged across the gap. Nor is one in which the host breaks down at an extreme charge, by joining its anions with more holes than the parts bring or by further atoms leaving their sites, though most that have a milder charge's shape do count, as do most pairs with v_O at +2. Such states weren't searched in full. A state's energy is its cell's less the perfect cell's, with its electrons exchanged at the valence band's top and no reservoir for its atoms. Its nearest atoms are in Å from its middle. An atom's moment is the spin in its share of the cell, which can be a neighbour's dangling bond's. A small v is a vacancy.", "notes_with_values_in_HSE06_unless_they_name_another_method": [], "band_gap_eV": {"HSE06": 1.35, "r2SCAN": 1.03}, "binding_energies": {"at_fixed_charge": [{"reaction": "C_P(-1) + H_i(+1) → C_P–H_i(0)", "binding_eV": {"HSE06": 1.37, "r2SCAN": 1.31, "r2SCAN_in_the_large_cell": 1.29}}], "by_fermi_level_in_HSE06": [{"fermi_level": "the valence band's top", "reaction": "C_P(-1) + H_i(+1) → C_P–H_i(0)", "binding_eV": {"HSE06": 1.37}}, {"fermi_level": "mid-gap", "reaction": "C_P(-1) + H_i(+1) → C_P–H_i(0)", "binding_eV": {"HSE06": 1.37}}, {"fermi_level": "the conduction band's bottom", "reaction": "C_P(-1) + H_i(-1) → C_P–H_i(0) + 2 e⁻", "binding_eV": {"HSE06": 1.32}}], "between_neutral_defects_in_HSE06": {"binding_eV": {"HSE06": 2.72}, "with_their_carriers_in_the_crystal": ["C_P(-1)", "H_i(+1)"]}}, "stable_charges_in_HSE06": [0], "charge_transition_levels": [], "parts_alone": {"C_P": {"stable_charges_in_HSE06": [-1], "charge_transition_levels": []}, "H_i": {"stable_charges_in_HSE06": [1, -1], "charge_transition_levels": [{"transition": "(+1/-1)", "above_valence_band_eV": {"HSE06": 1.33, "r2SCAN": 1.03, "r2SCAN_in_the_large_cell": 1.03}, "below_conduction_band_in_HSE06_eV": 0.03}], "levels_of_metastable_charges_between": [{"transition": "(0/-1)", "above_valence_band_eV": {"HSE06": 1.02, "r2SCAN": 0.75, "r2SCAN_in_the_large_cell": 0.75}, "below_conduction_band_in_HSE06_eV": 0.33}]}}, "states": [{"method": "HSE06, with r²SCAN's change to the finer mesh in its energy", "charge": 2, "stable_for_fermi_levels_eV": null, "net_spin_μB": 0, "structure": "One P lies between the sites, with 1 C at 1.89 Å, 3 In at 2.47 to 2.65 Å and 1 H at 2.48 Å. One C lies between the sites, with 1 H at 1.11 Å, 1 P at 1.89 Å and 2 In at 2.26 to 2.27 Å. One H lies between the sites, with 1 C at 1.11 Å, 1 P at 2.48 Å and 3 In at 2.49 to 2.76 Å. A 4-fold site of P is empty, 2.90 Å from the P, 1.15 Å from the C and 0.68 Å from the H. A 4-fold site of P is empty, 1.40 Å from the P, 3.26 Å from the C and 3.66 Å from the H. The two empty sites are 4.18 Å apart.", "energy_eV": {"HSE06": 492.79}, "of_which_Kumagai_Oba_correction_eV": 0.289}, {"method": "HSE06, with r²SCAN's change to the finer mesh in its energy", "charge": 1, "stable_for_fermi_levels_eV": null, "net_spin_μB": 1, "structure": "One P lies between the sites, with 1 C at 1.87 Å, 1 H at 2.41 Å and 3 In at 2.47 to 2.63 Å. One C lies between the sites, with 1 H at 1.10 Å, 1 P at 1.87 Å and 2 In at 2.25 Å. One H lies between the sites, with 1 C at 1.10 Å, 1 P at 2.41 Å and 3 In at 2.76 to 2.84 Å. A 4-fold site of P is empty, 2.85 Å from the P, 1.13 Å from the C and 0.70 Å from the H. A 4-fold site of P is empty, 1.48 Å from the P, 3.31 Å from the C and 3.62 Å from the H. The two empty sites are 4.18 Å apart. Of the host's other atoms, these have drawn together: In–In from 4.18 to 3.27 Å. Its largest moments, in μB, are 0.27 on In and 0.21 on In.", "energy_eV": {"HSE06": 493.493}, "of_which_Kumagai_Oba_correction_eV": 0.061}, {"method": "HSE06, with r²SCAN's change to the finer mesh in its energy", "charge": 0, "stable_for_fermi_levels_eV": [0.0, 1.35], "net_spin_μB": 0, "structure": "One H lies between the sites, with 1 C at 1.11 Å and 4 In at 2.31 to 2.71 Å. One C lies 0.30 Å from a 4-fold site of P, with 1 H at 1.11 Å and 3 In at 2.21 Å. Those two atoms are 1.11 Å apart.", "energy_eV": {"HSE06": 492.13}, "of_which_Kumagai_Oba_correction_eV": 0, "nearest_atoms": ["H 0.32 0.32 -0.32", "C -0.32 -0.32 0.32", "In -1.51 1.11 1.51", "In -1.51 -1.51 -1.11", "In 1.11 -1.51 1.51", "In 1.65 1.65 -1.66"], "next_state_found": {"method": "HSE06", "higher_by_eV": {"HSE06": 0.53}, "net_spin_μB": 0, "structure": "One C lies 0.71 Å from a 4-fold site of P, with 1 H at 1.11 Å and 3 In at 2.21 Å. One H lies between the sites, with 1 C at 1.11 Å, 3 In at 2.43 to 2.44 Å and 3 P at 2.89 Å. Those two atoms are 1.11 Å apart."}}], "search": {"charges_tried": [-2, -1, 0, 1, 2], "r2SCAN_relaxations_in_the_small_cell": 289, "r2SCAN_relaxations_in_the_main_cell": 26, "HSE06_relaxations": 6}, "host_crystal": {"lattice": "relaxed in r²SCAN", "primitive_cell_Å": ["2.9536 -2.9536 0.0000", "-2.9536 0.0000 -2.9536", "2.9536 2.9536 0.0000"], "atoms_Å": ["In 0.0000 0.0000 0.0000", "P 1.4768 -1.4768 -1.4768"], "static_permittivity_in_r2SCAN_xx_yy_zz": [12.7, 12.7, 12.7], "supercells": {"small": {"atoms": 64, "nearest_image_Å": 11.8}, "main": {"atoms": 216, "nearest_image_Å": 17.7, "matrix": [[-3, -6, -3], [-3, 0, 3], [-3, 0, -3]], "k_point": [0.23, -0.23, -0.25]}, "large": {"atoms": 512, "nearest_image_Å": 23.6}}}, "run_times": ["search of many r²SCAN relaxations, four at a time, in the small cell, 9 runs (64 to 65 atoms): 928 to 2,010 s each on 16 vCPUs (AMD EPYC).", "r²SCAN relaxation, in the main cell, 27 runs: 4 to 20 s each on one H100.", "HSE06 band edges, in the primitive cell (2 atoms): 10 s on 32 vCPUs (AMD EPYC).", "r²SCAN band edges, in the primitive cell, 2 runs (2 atoms): 5 to 24 s each on 32 vCPUs (AMD EPYC).", "HSE06 relaxation, in the main cell, 7 runs: 12 to 40 s each on one H100.", "r²SCAN single point, in the main cell on 2×2×2 k-points, 10 runs: 8 to 15 s each on one H100.", "r²SCAN single point, in the main cell, 3 runs: 4 to 6 s each on one H100.", "r²SCAN relaxation, in the large cell, 2 runs: 12 to 21 s each on one H100."]}